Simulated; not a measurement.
{"formula": "Zn2P2S6", "space_group": "C2/m", "property": "point defect", "of": {"defect": "N on S's site", "site": ["S", "8j", 0.2474, 0.3345, 0.2474]}, "method": {"name": "HSE06 supercell at one k-point, with the atoms held where r²SCAN+rVV10 left them after a search in PBEsol, and corrected for its size", "program": "VASP 6.6.1, with our DFT code for the band gap and the permittivities, and pydefect 0.10.1 for the correction"}, "notes": ["Only the nearest neighbours are listed, so longer bonds may be left out.", "The remaining notes are on the crystal's structure and ground state.", "The gap in r²SCAN+rVV10 is typically 20 to 30% too narrow, by our tests."], "caution": "Some of these results are doubtful; see the notes after them.", "structure": {"cell": {"a": 5.946, "b": 10.297, "c": 6.758, "beta": 106.93}, "sites": [["Zn", "4g", 0, 0.1674, 0], ["P", "4i", 0.4434, 0, 0.8303], ["S", "4i", 0.2505, 0, 0.2462], ["S", "8j", 0.2474, 0.3345, 0.2474]], "relaxed_in": "r²SCAN+rVV10", "starting_structure": "a calculated one from the Materials Project"}, "values": {"host_band_gap_eV": 3.18, "stable_charges": [1, -1], "transition_levels": [{"charges": "+1/-1", "above_valence_band_eV": 0.45, "below_conduction_band_eV": 2.73}]}, "ground_state": {"method": "r²SCAN+rVV10", "program": "our DFT code", "energy_above_hull_meV_per_atom": 0, "magnetic_order": "none"}, "notes_on_the_results": {"notes": ["Charges from +1 to −1 were calculated, in a supercell of 50 atoms whose images lie 10.2 Å apart. There, at one mean-value k-point, away from Γ, VASP relaxed ten defect structures with PBEsol, and then, with r²SCAN+rVV10, the best at each charge that the defect held. A relaxation stops, often at its first step in the second functional, once it is predicted to gain under 4 meV more in the first or 8 meV in the second, and that gain is counted. One that runs out of steps may have up to 50 meV left. The size correction (after Kumagai and Oba) uses a static permittivity of 5.0 to 18.0 by axis. Of two sites it is on the one that is lowest at a charge of −1, by 0.02 eV in PBEsol. Its other charges were started only there, and on another site its levels may differ.", "VASP then ran HSE06 on four of the defect's structures and on the perfect cell, with the atoms held. Those are the states that were stable in r²SCAN or might become so, and the hybrid hasn't tested any other charge. The valence-band top is the perfect cell's highest level, moved by r²SCAN's step from its k-point to the true top, and the gap of 3.2 eV is HSE06's by our DFT code.", "As the Fermi level rises through the gap, the defect's charge goes from +1 to −1. (+1/−1) lies 0.45 eV above the valence-band top and 2.73 eV below the conduction-band bottom. It takes more than one electron at once (negative U), and there the charge 0 lies 0.14 eV higher.", "Counting from the valence-band top, the study from r²SCAN+rVV10's energies, in the same gap, has (+1/−1) at 0.52 eV.", "At a charge of −1, it has 1 P at 1.58 Å, where S had 1 P at 2.03 Å, and lies 0.4 Å off the site. At a charge of +1, it has 1 P at 1.55 Å, where S had 1 P at 2.03 Å, and lies 0.6 Å off the site, and one P atom has moved 0.7 Å away from the defect's site.", "HSE06 often makes so wide a gap too narrow, by a few tenths of an eV or, in the widest, by over 2 eV, so levels may lie further from one edge or both than is given, and one just inside the true gap may be missed."], "on_the_method": {"known_error": "Only two deep acceptors' levels were checked, which were 0.06 and 0.13 eV deeper than measured."}}, "run_times": {"this_property": ["Our DFT code, r²SCAN single point, 2 runs (10 atoms): 4 s (48 k-points) and 12 s (192 k-points) on 4 vCPUs.", "Our DFT code, r²SCAN single point with band energies, 3 runs (10 atoms, 48 k-points): from 10 s (bands at 54 k-points) to 14 s (bands at 119 k-points) on 4 vCPUs, summing to 37 s.", "Our DFT code, HSE06 single point with band energies (10 atoms, 48 k-points, bands at 6 k-points): 75 s on 16 vCPUs (AMD EPYC).", "Our DFT code, r²SCAN single point with band energies (10 atoms, 100 k-points, bands at 4 k-points): 10 s on 4 vCPUs (AMD EPYC).", "Our DFT code, r²SCAN DFPT Γ-point phonons, permittivity and Born charges with their ground state (10 atoms, 84 k-points, further k-points of its own for the field's response): 5 s on one H100 GPU.", "pydefect, finite-size charge corrections, 23 runs: 2 to 6 s each on 4 vCPUs (AMD EPYC), summing to 92 s.", "Its runs, timed or not, include those on the perfect crystal, and the semilocal search for the defect's structures."]}}